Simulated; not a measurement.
{"material": "amorphous SiO₂/largely crystalline HfO₂ with an oxide layer of 75% Sn and 25% Al", "family": "dipole layers between amorphous silica and largely crystalline hafnia", "design": {"dopant": "Sn", "codopant": "Al", "share": 25}, "added_cations_1e14_per_cm2": {"Al": 1.81, "Sn": 5.44}, "method": "Learned potentials made this structure. NEP89 quenched the two films, and PET-MAD relaxed them, and then, with every mass set to 25 u, melted the middle of the stack at 5000 K, held it at 3200 K for 4.5 ps, cooled it to 1400 K in 9 ps and then to 100 K, and relaxed it. r²SCAN at 500 eV (PAW, Γ point, dipole correction) then relaxed it for up to 12 steps, towards 0.12 eV/Å. Atoms tagged 0 stayed where the potentials put them, and those tagged 2 moved as one body. The undoped stacks' and crystalline oxides' values were calculated beforehand in the DFT code, with the same PAW files. A threshold shift is the vacuum step of a blank, which is the same stack with a layer of HfO₂, less this stack's.", "check_against_measurements": "This method missed its check: for six elements, differences between mean shifts were 0.32 V off, where 0.25 was allowed and predicting no change gives 0.44. That supports a large change's direction, and not its size. The other quantities are unchecked. Measured with Al alone, in other stacks: +40 mV for each 10¹⁴/cm² (Suarez-Segovia et al., IEEE Electron Device Letters), and +0.12 V for 0.56 nm of its oxide (Zheng et al., IEEE Transactions on Electron Devices, 2022). No measured shift was compared for Sn.", "limits": "There is no silicon channel, gate metal or fixed charge, and the layer was put at the interface by hand. The potentials have no explicit long-range electrostatics. PET-MAD's energies favour large dipoles more than r²SCAN's do, so it probably exaggerates differences between layers. The slab's free faces can set its gap. The melt's height is fixed by an assumed volume for each oxide, which the added thickness mostly repeats.", "note": "This is one small glass. Its step scatters from glass to glass by 0.6 to 1.2 V, depending on the layer, so only the mean of many is a prediction. A state's shares are as the DFT code divides it among the atoms, and another division would give other shares.", "zero_of_the_shifts": "The blank only adds HfO₂ to HfO₂, which should shift nothing, yet its vacuum step lies 0.26 ± 0.05 V from that of the stack with no layer, for an unknown cause. So the zero of these shifts is unsure by about that much, and those from the blank were mostly more negative than the measured ones.", "threshold_shift_of_all_cells_V": {"mean": 0.015, "standard_error": 0.067, "cells": 117, "mean_from_the_stack_with_no_layer": 0.282}, "r2SCAN": {"vacuum_step_hafnia_less_silica_eV": -3.403, "slab_gap_eV": 2.062, "highest_filled_state_shares": {"Si": 0.04, "O": 0.96, "Hf": 0.0, "Sn": 0.01, "Al": 0.0}, "lowest_empty_state_shares": {"Si": 0.02, "O": 0.58, "Hf": 0.04, "Sn": 0.36, "Al": 0.01}, "threshold_shift_V": 1.777, "largest_force_left_eV_per_angstrom": 0.057, "dopants": {"Al": {"effective_coordination_number": 4.37, "oxygen_bond_angstrom": 1.807, "share_of_its_oxygens_on_Si": 0.25, "share_of_its_oxygens_on_Hf": 0.62}, "Sn": {"effective_coordination_number": 4.96, "oxygen_bond_angstrom": 2.024, "share_of_its_oxygens_on_Si": 0.65, "share_of_its_oxygens_on_Hf": 0.22}}, "Si_O_Si_bridges": 40, "oxygens_on_one_Si": 17, "O_O_bonds": 0}, "structure_from_the_learned_potentials": {"cell_angstrom": [10.5, 10.5, 29.0], "elements": "Si Si O O Si O O Si O Si Si Si O O O O Si Si O O O O Si O O O O O Si O Si O O O O O Si O Si O Si O O O O O O O O O Si O Si Si Si Si O Si O O O O O Si Si O O O O O O Si O O O O O O Hf O O O O O Hf O O Hf O Hf O O Hf O O O Hf Hf O Hf Hf O O Hf O O O O Hf Hf O Hf Hf Hf O O O O Hf O O O O O O O Hf O Hf Hf O O Hf O O O O Hf Hf Hf O Hf O O O Sn O O Sn O O O Sn O Sn O Sn O Sn O O Al O O O Al O", "tags": "10011110111001011101001010100101101010011100011111101000111000010011101011221221211222222111112112122221121222212121111222111111212221212121112211111111111111111111111", "positions_angstrom": [[7.193, 2.163, 15.07], [10.06, 7.42, 6.29], [2.42, 7.739, 7.429], [3.621, 8.249, 9.811], [9.726, 3.671, 16.139], [0.412, 3.374, 9.355], [6.438, 5.585, 10.187], [6.4, 3.985, 6.837], [6.441, 3.018, 10.07], [4.486, 3.168, 16.205], [6.375, 0.464, 12.631], [7.18, 6.887, 5.984], [9.618, 8.591, 7.342], [2.275, 0.78, 13.391], [2.889, 2.609, 8.353], [0.382, 9.327, 9.416], [9.693, 2.887, 10.321], [7.327, 4.328, 9.664], [6.654, 5.325, 5.894], [0.09, 6.534, 13.284], [2.307, 5.9, 5.633], [6.117, 7.909, 5.253], [5.045, 5.259, 10.985], [0.992, 3.598, 6.827], [4.084, 4.422, 9.994], [8.722, 7.001, 5.424], [9.273, 10.274, 11.353], [6.251, 1.048, 8.4], [8.091, 9.01, 7.707], [0.555, 7.566, 16.205], [3.432, 8.661, 8.279], [1.805, 0.524, 10.682], [0.696, 3.466, 15.499], [0.709, 1.144, 8.274], [8.752, 4.242, 10.422], [4.889, 4.062, 7.406], [0.451, 7.652, 12.157], [2.571, 5.163, 8.107], [4.986, 8.916, 5.878], [1.849, 7.193, 11.452], [1.456, 0.023, 9.185], [8.776, 2.404, 15.703], [0.806, 8.001, 5.386], [0.138, 6.085, 7.051], [6.625, 2.439, 6.256], [4.806, 0.756, 12.917], [6.637, 0.632, 11.054], [10.288, 0.896, 14.162], [8.641, 1.798, 9.597], [9.744, 7.711, 11.04], [3.33, 7.804, 11.333], [2.778, 10.134, 8.272], [9.489, 9.129, 10.257], [1.266, 2.675, 8.162], [3.678, 4.028, 8.473], [6.469, 0.862, 6.776], [5.397, 4.412, 12.337], [3.617, 10.288, 13.401], [7.204, 1.48, 13.588], [7.447, 4.266, 8.036], [7.717, 10.283, 6.72], [4.834, 8.659, 7.485], [3.55, 8.438, 5.192], [7.03, 1.535, 9.77], [1.484, 5.181, 6.881], [7.299, 7.582, 7.47], [10.277, 2.356, 11.724], [8.158, 9.25, 9.3], [6.661, 9.417, 13.08], [5.354, 0.035, 5.851], [3.552, 8.997, 12.427], [2.321, 7.546, 5.814], [7.751, 6.564, 14.066], [5.138, 6.04, 18.011], [3.639, 4.317, 23.757], [6.084, 7.812, 23.805], [7.71, 0.827, 20.056], [6.404, 6.06, 21.993], [7.521, 0.812, 22.273], [5.145, 6.877, 14.414], [3.683, 6.056, 21.797], [9.399, 0.672, 17.905], [3.4, 7.632, 16.632], [8.938, 9.559, 21.796], [7.521, 4.311, 22.279], [8.892, 7.812, 23.754], [3.638, 0.812, 23.748], [2.272, 7.809, 22.274], [6.079, 0.807, 23.798], [1.114, 4.381, 18.656], [5.017, 0.99, 19.38], [9.282, 5.189, 15.939], [9.086, 9.755, 19.664], [5.766, 2.161, 16.0], [8.885, 0.814, 23.749], [5.153, 7.892, 19.832], [1.522, 7.653, 17.845], [10.186, 6.059, 23.382], [0.119, 6.299, 18.658], [2.272, 4.311, 22.279], [4.937, 9.558, 23.376], [6.403, 2.562, 21.99], [1.158, 9.56, 21.995], [6.324, 4.351, 18.602], [2.614, 7.82, 19.984], [6.083, 4.307, 23.808], [8.12, 7.793, 20.08], [8.931, 2.565, 21.796], [4.935, 6.058, 23.384], [2.269, 0.812, 22.277], [3.682, 2.568, 21.798], [9.048, 5.887, 19.751], [7.524, 7.809, 22.278], [3.686, 2.555, 19.645], [1.153, 6.059, 21.987], [2.581, 0.694, 20.122], [2.646, 9.684, 17.947], [7.636, 9.435, 18.243], [9.003, 2.497, 19.563], [8.89, 4.317, 23.754], [3.685, 9.557, 21.792], [1.152, 2.56, 21.987], [1.978, 2.488, 18.424], [5.021, 4.326, 20.058], [2.515, 4.344, 20.178], [10.262, 4.166, 20.113], [1.077, 0.573, 18.486], [4.548, 3.291, 17.847], [10.184, 9.559, 23.384], [3.822, 6.1, 19.67], [0.834, 7.808, 23.804], [0.828, 0.812, 23.806], [4.934, 2.56, 23.383], [7.305, 2.615, 18.229], [0.832, 4.308, 23.805], [7.745, 4.238, 20.147], [3.641, 7.81, 23.747], [3.944, 9.62, 19.626], [10.183, 2.56, 23.381], [6.579, 7.732, 18.427], [5.142, 9.633, 17.752], [6.635, 0.686, 17.989], [6.408, 9.558, 21.985], [8.931, 6.062, 21.796], [2.492, 5.798, 18.134], [9.682, 6.866, 14.951], [10.344, 0.997, 20.071], [7.628, 5.958, 18.304], [6.793, 8.248, 14.594], [4.417, 6.629, 11.564], [9.915, 3.46, 17.781], [3.221, 2.421, 15.64], [6.17, 5.208, 13.915], [6.234, 7.651, 16.431], [0.422, 0.476, 12.171], [0.913, 0.473, 16.424], [1.503, 1.742, 14.971], [4.742, 4.714, 15.674], [9.382, 0.15, 15.839], [0.3, 9.097, 18.846], [0.695, 9.077, 12.875], [3.816, 9.33, 16.577], [8.743, 8.733, 15.264], [7.144, 3.777, 14.711], [7.371, 0.505, 15.975], [4.713, 6.509, 16.21], [3.881, 9.897, 14.969]]}, "structure_after_r2SCAN": {"cell_angstrom": [10.5, 10.5, 29.0], "elements": "Si Si O O Si O O Si O Si Si Si O O O O Si Si O O O O Si O O O O O Si O Si O O O O O Si O Si O Si O O O O O O O O O Si O Si Si Si Si O Si O O O O O Si Si O O O O O O Si O O O O O O Hf O O O O O Hf O O Hf O Hf O O Hf O O O Hf Hf O Hf Hf O O Hf O O O O Hf Hf O Hf Hf Hf O O O O Hf O O O O O O O Hf O Hf Hf O O Hf O O O O Hf Hf Hf O Hf O O O Sn O O Sn O O O Sn O Sn O Sn O Sn O O Al O O O Al O", "tags": "10011110111001011101001010100101101010011100011111101000111000010011101011221221211222222111112112122221121222212121111222111111212221212121112211111111111111111111111", "positions_angstrom": [[7.246, 2.161, 14.955], [10.06, 7.42, 6.29], [2.42, 7.739, 7.429], [3.677, 8.243, 9.797], [9.756, 3.669, 16.02], [0.422, 3.379, 9.356], [6.447, 5.582, 10.187], [6.4, 3.985, 6.837], [6.455, 3.016, 10.075], [4.538, 3.154, 16.076], [6.401, 0.451, 12.556], [7.18, 6.887, 5.984], [9.618, 8.591, 7.342], [2.302, 0.781, 13.305], [2.889, 2.609, 8.353], [0.378, 9.335, 9.431], [9.698, 2.892, 10.311], [7.336, 4.325, 9.658], [6.654, 5.325, 5.894], [0.178, 6.481, 13.214], [2.307, 5.9, 5.633], [6.117, 7.909, 5.253], [5.049, 5.246, 10.961], [0.992, 3.598, 6.827], [4.082, 4.412, 9.991], [8.722, 7.001, 5.424], [9.251, 10.242, 11.364], [6.251, 1.048, 8.4], [8.091, 9.01, 7.707], [0.584, 7.561, 16.11], [3.432, 8.661, 8.279], [1.826, 0.518, 10.662], [0.738, 3.462, 15.411], [0.709, 1.144, 8.274], [8.753, 4.24, 10.432], [4.889, 4.062, 7.406], [0.479, 7.639, 12.098], [2.571, 5.163, 8.107], [4.986, 8.916, 5.878], [1.875, 7.209, 11.39], [1.458, 0.022, 9.167], [8.815, 2.392, 15.614], [0.806, 8.001, 5.386], [0.138, 6.085, 7.051], [6.625, 2.439, 6.256], [4.843, 0.773, 12.87], [6.648, 0.6, 10.99], [10.313, 0.911, 14.079], [8.655, 1.803, 9.579], [9.743, 7.691, 11.019], [3.366, 7.794, 11.302], [2.778, 10.134, 8.272], [9.477, 9.113, 10.246], [1.266, 2.675, 8.162], [3.678, 4.028, 8.473], [6.469, 0.862, 6.776], [5.396, 4.374, 12.302], [3.646, 10.301, 13.323], [7.272, 1.445, 13.498], [7.447, 4.266, 8.036], [7.717, 10.283, 6.72], [4.834, 8.659, 7.485], [3.55, 8.438, 5.192], [7.045, 1.541, 9.741], [1.484, 5.181, 6.881], [7.299, 7.582, 7.47], [10.284, 2.337, 11.704], [8.151, 9.246, 9.3], [6.663, 9.397, 12.993], [5.354, 0.035, 5.851], [3.581, 8.995, 12.386], [2.321, 7.546, 5.814], [7.818, 6.57, 13.941], [5.197, 6.002, 17.892], [3.693, 4.27, 23.615], [6.138, 7.765, 23.663], [7.76, 0.782, 19.923], [6.458, 6.013, 21.85], [7.575, 0.765, 22.13], [5.221, 6.866, 14.322], [3.737, 6.01, 21.654], [9.462, 0.634, 17.79], [3.464, 7.596, 16.538], [8.992, 9.512, 21.654], [7.575, 4.264, 22.136], [8.946, 7.765, 23.611], [3.692, 0.766, 23.606], [2.326, 7.762, 22.132], [6.133, 0.76, 23.655], [1.167, 4.337, 18.517], [5.063, 0.952, 19.28], [9.332, 5.194, 15.848], [9.145, 9.71, 19.526], [5.811, 2.152, 15.856], [8.94, 0.767, 23.607], [5.202, 7.854, 19.703], [1.576, 7.615, 17.727], [10.24, 6.013, 23.24], [0.192, 6.264, 18.562], [2.326, 4.264, 22.137], [4.991, 9.511, 23.234], [6.457, 2.515, 21.848], [1.212, 9.514, 21.852], [6.377, 4.303, 18.463], [2.661, 7.769, 19.852], [6.137, 4.26, 23.666], [8.174, 7.742, 19.948], [8.985, 2.518, 21.654], [4.989, 6.011, 23.242], [2.323, 0.765, 22.135], [3.736, 2.521, 21.656], [9.106, 5.833, 19.608], [7.578, 7.762, 22.136], [3.741, 2.514, 19.503], [1.207, 6.012, 21.845], [2.626, 0.648, 19.995], [2.692, 9.646, 17.827], [7.69, 9.393, 18.119], [9.056, 2.455, 19.423], [8.944, 4.27, 23.612], [3.739, 9.51, 21.65], [1.206, 2.513, 21.845], [2.031, 2.446, 18.297], [5.081, 4.285, 19.927], [2.567, 4.308, 20.038], [10.321, 4.12, 19.985], [1.129, 0.536, 18.358], [4.594, 3.241, 17.723], [10.239, 9.512, 23.241], [3.873, 6.052, 19.525], [0.888, 7.761, 23.662], [0.882, 0.765, 23.664], [4.988, 2.513, 23.241], [7.351, 2.57, 18.101], [0.887, 4.261, 23.662], [7.795, 4.192, 20.009], [3.696, 7.764, 23.604], [3.994, 9.583, 19.492], [10.237, 2.514, 23.239], [6.642, 7.687, 18.309], [5.187, 9.61, 17.637], [6.684, 0.642, 17.87], [6.462, 9.512, 21.842], [8.986, 6.015, 21.654], [2.548, 5.743, 17.993], [9.731, 6.859, 14.836], [10.391, 0.956, 19.945], [7.686, 5.907, 18.173], [6.851, 8.24, 14.492], [4.431, 6.608, 11.568], [9.94, 3.443, 17.666], [3.253, 2.448, 15.515], [6.245, 5.206, 13.806], [6.299, 7.638, 16.329], [0.425, 0.45, 12.104], [0.975, 0.466, 16.312], [1.539, 1.749, 14.862], [4.821, 4.7, 15.583], [9.426, 0.142, 15.724], [0.359, 9.062, 18.732], [0.685, 9.052, 12.856], [3.864, 9.293, 16.465], [8.792, 8.726, 15.17], [7.223, 3.776, 14.595], [7.421, 0.49, 15.882], [4.778, 6.487, 16.09], [3.9, 9.908, 14.89]]}, "run_times": ["melt and quench of 2 cells with the learned potential PET-MAD, 64 runs (167 atoms): 3,048 to 6,376 s each on 4 vCPUs (AMD EPYC, Intel Xeon).", "r²SCAN relaxation, 128 runs (167 atoms): 121 to 1,069 s each on 16 vCPUs (AMD EPYC, Intel Xeon).", "HSE06 single point, 2 runs (167 atoms): 649 to 962 s each on 16 vCPUs (Intel Xeon)."]}